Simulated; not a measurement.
{"formula": "V4Cr2C3S3", "space_group": "C2/c", "property": "orbital make-up of the electronic states", "method": {"name": "r²SCAN, with Löwdin's projections of the states", "program": "our DFT code", "known_error": "In our tests on 61 crystals, our DFT code and VASP agreed within 0.05 eV on a centre and 1 point on a share nine times in ten, but another choice of orbitals often changes a share by 10 to 60% of itself, and typically moves a centre by 0.1 eV, or by 0.3 for an early metal's d and 0.7 for a metal's p."}, "notes": ["Our DFT code projects the states on free atoms' orbitals, made orthogonal by Löwdin's method, and our own script averages over energy, so counts and shares are approximate.", "A shell's centre is the mean energy of the middle 80% of its filled states, over all its element's atoms, and its marks are the means around their 10% and 90% points. Its count includes its share of the bonds, so a formally empty shell has one too.", "Energies are from the Fermi level, and states are counted down to −17 eV. A shell may have gaps between its marks, so its centre is a mean and needn't be a level. Weight in a distant band can pull a mark far out, and the centre too.", "Densities of states are of both spins, and are converged to about 5%, except beside narrow peaks and in dips. Those at the Fermi level are averaged over about 0.1 eV, so beside a steep edge they take in its tail.", "The rest of the states lies in shells that aren't named, such as most elements' outer s, or in no orbital, as between the atoms. Most metals' empty p shells aren't projected on, so their neighbours' counts and shares take in part of that weight.", "The remaining notes are on the crystal's structure and ground state.", "r²SCAN can give a metal moments that are too large, or that the real one lacks, and can choose the wrong order.", "r²SCAN puts the magnetic metals Cr, Fe and Co too low in energy beside many of their compounds, so this crystal's energy above the hull may be too high."], "caution": "Some of these results are doubtful; see the notes after them.", "values": {"filled_shells": {"V 3d": {"electrons_per_atom": 3.8, "centre_eV": -2.8, "lower_mark_eV": -7.2, "upper_mark_eV": -0.3}, "Cr 3d": {"electrons_per_atom": 4.9, "centre_eV": -2.95, "lower_mark_eV": -7.0, "upper_mark_eV": -0.6}, "C 2p": {"electrons_per_atom": 3.4, "centre_eV": -4.22, "lower_mark_eV": -6.3, "upper_mark_eV": -2.4}, "S 3p": {"electrons_per_atom": 4.6, "centre_eV": -5.15, "lower_mark_eV": -7.2, "upper_mark_eV": -2.4}}, "states_at_the_fermi_level_per_eV_per_atom": 0.15, "mean_states_per_eV_per_atom_in_ranges_from_the_fermi_level": {"−1.5 to 0 eV": 0.5, "−0.3 to 0 eV": 0.55, "0 to 0.3 eV": 0.33, "0 to 1.5 eV": 0.65}, "shares_at_the_fermi_level_percent": {"V 3d": 79, "Cr 3d": 13, "S 3p": 4, "C 2p": 3, "the rest": 2}, "states_at_the_fermi_level_per_eV_per_atom_of_its_element": {"V 3d": 0.36, "Cr 3d": 0.11, "C 2p": 0.018, "S 3p": 0.023}}, "structure": {"cell": {"a": 9.48, "b": 5.478, "c": 11.08, "beta": 106.65}, "sites": [["V", "8f", 0.1152, 0.0835, 0.095], ["V", "8f", 0.2186, 0.084, 0.405], ["Cr", "8f", 0.052, 0.4167, 0.9059], ["C", "4c", 0.25, 0.25, 0], ["C", "8f", 0.0828, 0.251, 0.5], ["S", "4e", 0, 0.9116, 0.25], ["S", "8f", 0.1639, 0.4193, 0.2495]], "relaxed_in": "r²SCAN", "starting_structure": "a calculated one from the Open Quantum Materials Database"}, "ground_state": {"method": "r²SCAN", "program": "our DFT code", "energy_above_hull_meV_per_atom": 161, "magnetic_order": "antiferromagnetic"}, "notes_on_the_results": {"notes": ["Averaged over about 0.1 eV, the curve that gives the ranges' means has 0.285 at its own Fermi level, so the figures at the Fermi level depend much on how the states are smeared and sampled.", "Within 1.5 eV of the Fermi level the density of states, per eV and atom and averaged over about 0.1 eV, is highest (0.90) at +0.45 eV. Within 1.5 eV of the Fermi level it is lowest (0.15) at +0.10 eV.", "The remaining notes are on the crystal's structure and ground state.", "The ground state's bands, in r²SCAN, touch or overlap only slightly, and that functional can close a real gap."]}, "run_times": {"this_property": ["Our DFT code, r²SCAN single point with density of states (24 atoms, 8×8×8 k-mesh, 15×15×15 k-mesh for the density of states, spin-polarised): 31 min on 16 vCPUs (Intel Xeon)."]}}